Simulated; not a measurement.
{"formula": "Sc2HfCo", "space_group": "Cmcm", "property": "magnetic ordering temperature, exchange couplings and magnons", "method": {"name": "r²SCAN linear response, with a classical Monte Carlo", "program": "The DFT code and UppASD 6.0.2"}, "notes": ["The spins are turned slightly, with all the electrons free to relax, and the energy is mapped on E = −Σ J e·e over pairs of unit vectors, so a positive J favours parallel spins.", "The model leaves out anisotropy, which can hold a collinear order against a small gain.", "The Curie–Weiss temperature is much rougher than an ordering temperature, and can have the wrong sign where couplings compete.", "A coupling's neighbours are the number of such pairs that an atom of its first site has, on average.", "The values leave out spin–orbit coupling.", "The remaining notes are on the crystal's structure and ground state.", "r²SCAN puts the magnetic metals Cr, Fe and Co too low in energy beside many of their compounds, so one that has been made can seem unstable, most of all where that element is among its competing phases."], "caution": "Some of these results are doubtful; see the notes after them.", "values": {"neel_temperature_K": null, "mean_field_temperature_K": null, "curie_weiss_temperature_K": 89, "model_keeps_the_order": false, "magnon_bandwidth_meV": null, "mean_spins_by_hirshfeld_partitioning_μB": {"Co": 0.5}, "chief_couplings": [{"pair": "Co–Co", "distance_Å": 3.26, "neighbours": 2, "spins": "parallel", "J_meV": 7.74}, {"pair": "Co–Co", "distance_Å": 4.72, "neighbours": 4, "spins": "parallel", "J_meV": -0.86}, {"pair": "Co–Co", "distance_Å": 5.72, "neighbours": 4, "spins": "opposed", "J_meV": -0.19}, {"pair": "Co–Co", "distance_Å": 6.53, "neighbours": 2, "spins": "parallel", "J_meV": 3.89}, {"pair": "Co–Co", "distance_Å": 6.6, "neighbours": 4, "spins": "parallel", "J_meV": 0.45}, {"pair": "Co–Co", "distance_Å": 6.98, "neighbours": 2, "spins": "opposed", "J_meV": 0.44}, {"pair": "Co–Co", "distance_Å": 9.79, "neighbours": 2, "spins": "parallel", "J_meV": 0.59}]}, "structure": {"cell": {"a": 3.265, "b": 10.971, "c": 8.86}, "sites": [["Sc", "8f", 0, 0.1367, 0.0693], ["Hf", "4c", 0, 0.4269, 0.25], ["Co", "4c", 0, 0.7544, 0.25]], "relaxed_in": "r²SCAN", "starting_structure": "a calculated one from the Alexandria database"}, "ground_state": {"method": "r²SCAN", "program": "dft", "energy_above_hull_meV_per_atom": 90, "magnetic_order": "antiferromagnetic", "kind_of_order_is_decided_in_this_method": false}, "notes_on_the_results": {"notes": ["In this calculation it is a metal. The moment on Sc (0.16 μB) counts as induced, and not as a spin. Induced moments are by Hirshfeld's partitioning. The spins of Co are given the atoms' own moments, by Hirshfeld's partitioning, since the DFT code's figure for the moment that turns with each is much smaller, or of the other sign. The magnons depend on that choice, and are rough.", "All of one atom's couplings add up to: Co +24.7 meV. In such a sum each counts as positive where it favours this order. The model fades them out between 12 and 24 Å, and each sum is of the faded ones, though the chief couplings are given whole. In the model, parallel spins lie 0.82 meV per spin above this order, with the structure held.", "Cooled in UppASD, the model ends in a spiral or canted state, 0.73 meV per spin below this order. That gain is 5.6% of the cooled state's energy. In that state the Co–Co pairs at 4.72 Å that are parallel in this order have a mean cosine of −0.50, and the Co–Co pairs at 6.60 Å that are parallel in this order have a mean cosine of −0.50.", "In a classical Monte Carlo (UppASD) the cooled state orders at 47 K, against 101 K in mean field. Since that state isn't the collinear order that was calculated, neither of its temperatures is given as a value. Couplings from small turns may not hold so far from the calculated order, so they suggest only that turning some spins would lower it. Moments this small change their size as they turn, which the model leaves out, so the temperatures may be wrong by a factor of two or more.", "The response is on a k-mesh of 324 points, with a smearing of 0.1 eV.", "A metal's distant couplings converge slowly. In our test on 142 metals of up to 16 atoms, by the force theorem, a k-mesh 1.5 times as fine, with the couplings faded out by 36 Å, changed the mean-field temperature by a median 1%. It changed those stiffnesses and magnon speeds that we would give as values by a median 3%, and one in ten by over 14%, and it reversed the order's stability against small turns in 9 of the metals.", "The remaining notes are on the crystal's structure and ground state.", "The magnetic order is undecided, since the lowest states are too close to rank with confidence. DFT often gives a metal weak moments that the real one lacks, so this one's may not be real."]}, "run_times": {"this_property": ["r²SCAN single point (16 atoms, 60 k-points, spin-polarised, light settings): 25 s on 4 vCPUs (AMD EPYC).", "r²SCAN single point with exchange couplings (16 atoms, 324 k-points, spin-polarised): 47 min on 16 vCPUs (Intel Xeon).", "UppASD, classical Heisenberg Monte Carlo temperature scan with the model's ground state (4 spins and 1,468 couplings per cell, supercells of some thousands of spins): 7.6 min on 2 vCPUs (Intel Xeon).", "Together these used 13 vCPU-hours."]}}